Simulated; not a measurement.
{"formula": "GaSe", "space_group": "R-3m", "property": "Seebeck coefficient against doping and temperature", "of": {"carriers": "electrons"}, "method": {"name": "Boltzmann equation at a constant relaxation time, on HSE06's bands with spin–orbit coupling, as our own script fitted them to its levels and r²SCAN's", "program": "The DFT code and BoltzTraP2 26.3.1", "known_error": "In our only tests with gaps over 1 eV in r²SCAN, on three oxides and TiCoSb, whose gaps reach 2.2 eV, it fell short of all 14 measured coefficients, typically by a third. Our checks add no k-points between the lines that a note describes, so a value can occasionally be off by several times what they show, above all where many bands cross near an edge, as in a supercell."}, "notes": ["Each mass is that of one parabolic band with as many electrons and the same conductivity or Seebeck coefficient.", "The values without an axis are for grains of all orientations side by side.", "While one sign of carrier conducts, the coefficient depends on how the relaxation time changes with energy, and not on its length. The second set of values has scattering in proportion to the density of states, which in doped crystals missed measurements by more, nearly always falling short, and sometimes had the wrong sign.", "Doping only moves the Fermi level in the static crystal's bands, which is crude at 10²¹ per cm³. Phonon drag and polarons are left out, and whether the crystal can be so doped or so heated isn't calculated.", "The remaining notes are on the crystal's structure and ground state.", "The gap in r²SCAN+rVV10 is typically 20 to 30% too narrow, by our tests."], "structure": {"cell": {"a": 3.765, "c": 24.049}, "sites": [["Ga", "6c", 0, 0, 0.0504], ["Se", "6c", 0, 0, 0.235]], "relaxed_in": "r²SCAN+rVV10", "starting_structure": "a calculated one from the Alexandria database"}, "values": {"net_doping_per_cm3": [1e+18, 1e+19, 1e+20, 1e+21], "seebeck_coefficient_microvolt_per_K": {"300 K": [-251, -103, -83, -48], "600 K": [-405, -241, -165, -85], "900 K": [-554, -369, -232, -114]}, "seebeck_coefficient_with_scattering_by_density_of_states_microvolt_per_K": {"300 K": [-201, -47, 9, -29], "600 K": [-291, -109, 12, -33], "900 K": [-376, -185, -33, -33]}, "seebeck_coefficient_by_axis_microvolt_per_K": {"a": {"300 K": [-253, -104, -83, -50], "600 K": [-406, -242, -165, -88], "900 K": [-556, -371, -234, -117]}, "c": {"300 K": [-248, -100, -84, -42], "600 K": [-402, -239, -164, -77], "900 K": [-549, -364, -227, -106]}}, "conductivity_over_relaxation_time_1e18_per_ohm_m_s": {"300 K": [0.19, 1.7, 11, 76], "600 K": [0.15, 1.4, 10, 74], "900 K": [0.11, 1.1, 9.4, 71]}, "conductivity_over_relaxation_time_by_axis_1e18_per_ohm_m_s": {"a": {"300 K": [0.2, 1.9, 12, 83], "600 K": [0.17, 1.5, 11, 82], "900 K": [0.13, 1.2, 10, 79]}, "c": {"300 K": [0.16, 1.4, 9.3, 61], "600 K": [0.13, 1.2, 8.6, 58], "900 K": [0.094, 0.9, 7.6, 55]}}, "undoped_seebeck_coefficient_microvolt_per_K": {"900 K": -329}, "undoped_seebeck_coefficient_with_scattering_by_density_of_states_microvolt_per_K": {"900 K": -765}, "undoped_seebeck_coefficient_by_axis_microvolt_per_K": {"a": {"900 K": -828}, "c": {"900 K": 274}}, "undoped_conductivity_over_relaxation_time_1e18_per_ohm_m_s": {"900 K": 0.00013}, "undoped_conductivity_over_relaxation_time_by_axis_1e18_per_ohm_m_s": {"a": {"900 K": 0.00011}, "c": {"900 K": 0.00018}}, "undoped_carriers_of_each_sign_per_cm3": {"900 K": 730000000000000.0}, "fermi_level_above_the_conduction_band_bottom_eV": {"300 K": [0.0, 0.1, 0.26, 0.47], "600 K": [-0.08, 0.05, 0.22, 0.46], "900 K": [-0.22, -0.04, 0.17, 0.44]}, "conductivity_mass_in_electron_masses": {"300 K": [0.15, 0.16, 0.25, 0.37], "600 K": [0.18, 0.2, 0.27, 0.38], "900 K": [0.25, 0.25, 0.3, 0.4]}, "seebeck_mass_in_electron_masses": {"300 K": [0.15, 0.17, 0.62, 1.6], "600 K": [0.25, 0.32, 0.75, 1.5], "900 K": [0.53, 0.59, 0.9, 1.4]}, "highest_power_factor_over_relaxation_time_1e10_W_per_m_K2_s": {"300 K": 20, "600 K": 56, "900 K": 94}, "doping_at_that_power_factor_per_cm3": {"300 K": 6e+20, "600 K": 7e+20, "900 K": 8e+20}, "seebeck_coefficient_at_that_power_factor_microvolt_per_K": {"300 K": -62, "600 K": -102, "900 K": -127}, "with_a_coefficient_of_at_least_100_microvolt_per_K": {"highest_power_factor_over_relaxation_time_1e10_W_per_m_K2_s": {"300 K": 1.9}, "doping_at_that_power_factor_per_cm3": {"300 K": 1e+19}, "seebeck_coefficient_at_that_power_factor_microvolt_per_K": {"300 K": -100}}, "gap_of_these_bands_eV": 1.67}, "ground_state": {"method": "r²SCAN+rVV10", "program": "dft", "energy_above_hull_meV_per_atom": 0, "magnetic_order": "none"}, "notes_on_the_results": {"notes": ["The bands are r²SCAN's, corrected by a fit to HSE06's own levels at 58 k-points. Near the edges the fit misses a point that is left out of it by about 2 meV, on average.", "The bands have a gap of 1.67 eV, against a gap of 1.30 eV in r²SCAN with spin–orbit coupling.", "Within 0.3 eV of their bottom, the conduction bands have minima at the zone-boundary point k = (0, 0, 1.5) (one valley) and at the zone-boundary point k = (0.5, 0, 0.5) (3 valleys, 0.19 eV higher). Here k is in the reciprocal axes of the conventional cell. Valleys with a barrier of under 15 meV between them count as one. Where two bands cross, the interpolation can make the crossing look like a valley.", "The sums count the calculated bands' states within 1.2 eV of the band edges, with BoltzTraP2's limit on the Fermi function's argument (fd._FD_XMAX) set to 60. For the second set, our script finds the mean squared velocity at each energy in bins of 0.005 meV, on up to eight randomly shifted k-meshes.", "BoltzTraP2 interpolated the bands from 892 k-points that symmetry leaves distinct, and misses further points near the edges by about 1 meV. The crystal's lattice planes lie up to 8.0 Å apart, so each k-point near a band edge was put on a line of 16 across the zone, at right angles to those planes. As a check, the sums were repeated with lines of half as many, and with a Fourier series that is smoother from one line to the next, each time with other random shifts. That changes the given tables of Seebeck coefficients and conductivities by 3% or less, with a coefficient's size taken as at least 86 μV/K and at most 500.", "The undoped values hang on the gap, and the coefficient above all on the assumption that electrons and holes have the same relaxation time. At 900 K they hold only for a perfect crystal, since a real one's defects can outnumber so few carriers. At 300 and 600 K so few carriers cross the gap that they aren't given.", "The highest power factor is sought among the dopings of 10¹⁷ to 10²¹ per cm³ that give the coefficient the carriers' own sign, and leave the Fermi level within 0.5 eV of the gap. At 300 K its coefficient is under 100 μV/K in size, so the carriers' own conduction of heat would leave a poor thermoelectric."]}, "run_times": {"this_property": ["r²SCAN single point, 2 runs (4 atoms): 4 s (100 k-points) and 6 s (400 k-points) on 4 vCPUs (AMD EPYC).", "r²SCAN single point with band energies, 2 runs (4 atoms, 100 k-points): 6 s (bands at 80 k-points) and 6 s (bands at 7 k-points) on 4 vCPUs (AMD EPYC).", "r²SCAN+SOC single point with band energies, 5 runs (4 atoms, 100 k-points): from 7 s (bands at 10 k-points) to 16 s (bands at 81 k-points) on 4 vCPUs (AMD EPYC), summing to 51 s.", "r²SCAN+SOC single point with band energies (4 atoms, 100 k-points, bands at 126 k-points): 9 s on 16 vCPUs (AMD EPYC).", "Gaussian-process model of a hybrid's correction to the bands, 3 runs: 1 s each on 4 vCPUs (Intel Xeon), summing to 3 s.", "HSE06+SOC single point with band energies, 2 runs (4 atoms, 64 k-points, light settings): 39 s (bands at 20 k-points) and 53 s (bands at 28 k-points) on 16 vCPUs (AMD EPYC).", "r²SCAN+SOC single point with band energies, 3 runs (4 atoms, 100 k-points): from 18 s (bands at 224 k-points) to 22 s (bands at 223 k-points) on 16 vCPUs (Intel Xeon), summing to 62 s.", "BoltzTraP2, band interpolation and Boltzmann transport, 3 runs (4 atoms, 3 bands): from 18 s to 39 s (both of those: 892 irreducible k-points) on 4 vCPUs (AMD EPYC), summing to 95 s.", "BoltzTraP2, band interpolation and search for valleys (4 atoms, 3 bands, 227 irreducible k-points): 11 s on 4 vCPUs (AMD EPYC).", "Together these used 56 vCPU-minutes."]}}